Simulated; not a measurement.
{"material": "Cd(0001) on B-ended AlB₂(0001) (aluminium diboride structure)", "family": "metal films on borides", "design": {"metal": "Cd(0001)", "substrate": "AlB2(0001):B"}, "interface": "Cd(0001) on B-ended AlB₂(0001) (aluminium diboride structure)", "metal_structure": "hcp", "model": "A clean film on a clean face, at 0 K. It is strained to a common cell with at least six of its atoms to a layer, and never to a smaller one or a multiple of that, even where the two lattices match, so it usually meets the face at many different sites. The work of adhesion is the work to part them, or twice the metal's surface energy if that is less. The contact angle follows from it by the Young–Dupré equation.", "method": "r²SCAN+rVV10 with PAW at 450 eV, in the DFT code. The learned potential PET-MAD searched for the face's reconstruction and the film's placing, and DFT relaxed the lowest that it found, with the ceramic's lower half held and the film's outer layers rigid. There is no dipole correction. Each material's crystal and surface energy, and an insulator's band edges, were calculated once beforehand, and aren't among this design's timed runs.", "check_against_measurements": {"summary": "The work of adhesion was compared with published wetting, mostly read at second hand (Samsonov 1973, Passerone 2006 and 2007, and others). Nearly all is of liquid drops, whose works were divided by 0.78, the median ratio of the liquids' measured tensions to the calculated surface energies. On 18 pairs, changes were 1.21 J/m² off, against 1.36 for predicting none. All 18 were calculated to wet fully, though 13 were measured at over 90°, perhaps on oxidised faces. Each value is then twice the metal's surface energy, whatever the substrate. With one disputed pair, Cu on TiB₂, the method is no better than predicting no change. The height is unchecked. Those pairs are all on TiB₂, ZrB₂ and HfB₂, so the other borides are unchecked, as are films of Sb, Bi and compounds.", "properties": {"work of adhesion": {"bar": "missed, with an error in a change of 1.21 J/m² where at most 0.45 was allowed, and 55% of signs right where 80% were needed", "least_change_taken_as_resolved": "1.3 J/m²"}}}, "warnings": ["This face's ending names its highest atoms, or an ionic crystal's highest cation, which needn't make up its whole outer plane."], "work_of_adhesion_J_per_m2": 0.92, "work_to_part_J_per_m2": 1.16, "work_to_part_before_sides_relax_J_per_m2": 1.2, "work_to_part_by_PET_MAD_J_per_m2": 0.93, "given_back_as_sides_relax_J_per_m2": {"film": 0.02, "ceramic": 0.02}, "contact_angle_degrees": 0, "metal_surface_energy_J_per_m2": 0.46, "ceramic_surface_energy_mean_of_both_faces_J_per_m2": 1.58, "first_layer_above_highest_ceramic_atom_angstrom": 2.46, "first_layer_to_nearest_ceramic_atom": {"Cd–B": {"least_angstrom": 2.56, "mean_angstrom": 2.62, "film_atoms": 7, "film_atoms_near_the_least": 7, "near_means_within_angstrom": 0.35}, "Cd–Al": {"least_angstrom": 3.84, "mean_angstrom": 4.1, "film_atoms": 7, "film_atoms_near_the_least": 5, "near_means_within_angstrom": 0.35}}, "in_the_top_angstrom_of_a_cell_of_the_bare_face": "2 B", "area_angstrom2": 54.3, "film_principal_strains": [0.0083, 0.0083], "angle_as_laid_between_film_shortest_in_plane_bond_and_face_shortest_repeat_degrees": 21.8, "k_mesh": [4, 4, 1], "crystals": ["AlB₂ is indexed in P6/mmm, with a = 2.994 Å, c = 3.259 Å, as DFT relaxed it. It started from the Materials Project's entry mp-944, which PET-MAD relaxed first."], "structure_relaxed_by_PET_MAD": {"cell_angstrom": [[-7.484, 2.592, 0.0], [-5.987, -5.185, 0.0], [0.0, 0.0, 30.072]], "elements": ["B", "B", "B", "B", "B", "B", "B", "B", "B", "B", "B", "B", "B", "B", "Al", "Al", "Al", "Al", "Al", "Al", "Al", "B", "B", "B", "B", "B", "B", "B", "B", "B", "B", "B", "B", "B", "B", "Al", "Al", "Al", "Al", "Al", "Al", "Al", "B", "B", "B", "B", "B", "B", "B", "B", "B", "B", "B", "B", "B", "B", "Al", "Al", "Al", "Al", "Al", "Al", "Al", "Cd", "Cd", "Cd", "Cd", "Cd", "Cd", "Cd", "Cd", "Cd", "Cd", "Cd", "Cd", "Cd", "Cd", "Cd", "Cd", "Cd", "Cd", "Cd", "Cd", "Cd", "Cd", "Cd", "Cd", "Cd", "Cd", "Cd", "Cd"], "positions_angstrom": [[-8.985, -3.467, 13.713], [-7.483, -0.877, 13.723], [-5.986, -3.464, 13.736], [-4.488, -0.868, 13.715], [-10.478, -0.867, 13.718], [-1.494, -0.872, 13.727], [-5.988, 1.721, 13.719], [-4.49, 0.857, 13.73], [-8.983, -1.739, 13.728], [-7.483, -4.332, 13.714], [-5.988, -1.738, 13.727], [-11.975, -1.732, 13.712], [-2.989, -1.733, 13.715], [-7.481, 0.856, 13.721], [-10.479, -2.594, 12.205], [-8.98, -0.006, 12.2], [-7.487, -2.598, 12.213], [-5.99, -0.006, 12.215], [-4.49, -2.594, 12.212], [-2.992, -0.004, 12.209], [-13.47, -2.596, 12.212], [-8.974, -3.462, 10.518], [-7.478, -0.868, 10.521], [-5.982, -3.462, 10.522], [-4.486, -0.869, 10.518], [-10.473, -0.87, 10.52], [-1.493, -0.868, 10.519], [-5.982, 1.723, 10.52], [-4.484, 0.858, 10.52], [-8.973, -1.734, 10.522], [-7.478, -4.326, 10.518], [-5.98, -1.733, 10.522], [-11.969, -1.735, 10.518], [-2.99, -1.734, 10.519], [-7.478, 0.86, 10.519], [-10.477, -2.592, 8.888], [-8.981, -0.0, 8.888], [-7.484, -2.592, 8.888], [-5.987, 0.0, 8.888], [-4.49, -2.592, 8.888], [-2.994, 0.0, 8.888], [0.0, 0.0, 8.888], [-8.979, -3.456, 7.261], [-7.482, -0.864, 7.261], [-5.985, -3.456, 7.261], [-4.488, -0.864, 7.261], [-10.476, -0.864, 7.261], [-1.495, -0.864, 7.261], [-5.985, 1.728, 7.261], [-4.488, 0.865, 7.26], [-8.979, -1.728, 7.26], [-7.482, -4.32, 7.26], [-5.985, -1.728, 7.26], [-11.972, -1.728, 7.26], [-2.992, -1.728, 7.26], [-7.482, 0.865, 7.26], [-10.467, -2.598, 5.5], [-8.97, -0.005, 5.5], [-7.474, -2.598, 5.5], [-5.977, -0.005, 5.5], [-4.48, -2.598, 5.5], [-2.983, -0.005, 5.5], [-7.474, 2.587, 5.5], [-20.123, -1.388, 16.158], [-15.44, -5.086, 15.953], [-17.774, -3.251, 16.206], [-18.198, -6.238, 16.137], [-20.523, -4.334, 16.119], [-14.98, -2.132, 16.194], [-23.292, -5.494, 16.043], [-13.272, -2.374, 18.952], [-16.05, -3.487, 18.95], [-18.404, -1.626, 18.972], [-18.83, -4.6, 18.978], [-21.193, -2.742, 18.916], [-21.613, -5.695, 18.934], [-16.473, -6.447, 18.889], [-20.114, -1.379, 21.787], [-15.41, -5.083, 21.787], [-17.762, -3.231, 21.787], [-18.19, -6.194, 21.787], [-20.542, -4.342, 21.787], [-14.983, -2.12, 21.787], [-23.322, -5.453, 21.787], [-13.272, -2.367, 24.572], [-16.052, -3.478, 24.572], [-18.404, -1.626, 24.572], [-18.832, -4.589, 24.572], [-21.184, -2.737, 24.572], [-21.611, -5.7, 24.572], [-16.48, -6.441, 24.572]]}, "structure_relaxed_by_DFT": {"cell_angstrom": [[-7.484, 2.592, 0.0], [-5.987, -5.185, 0.0], [0.0, 0.0, 30.072]], "elements": ["B", "B", "B", "B", "B", "B", "B", "B", "B", "B", "B", "B", "B", "B", "Al", "Al", "Al", "Al", "Al", "Al", "Al", "B", "B", "B", "B", "B", "B", "B", "B", "B", "B", "B", "B", "B", "B", "Al", "Al", "Al", "Al", "Al", "Al", "Al", "B", "B", "B", "B", "B", "B", "B", "B", "B", "B", "B", "B", "B", "B", "Al", "Al", "Al", "Al", "Al", "Al", "Al", "Cd", "Cd", "Cd", "Cd", "Cd", "Cd", "Cd", "Cd", "Cd", "Cd", "Cd", "Cd", "Cd", "Cd", "Cd", "Cd", "Cd", "Cd", "Cd", "Cd", "Cd", "Cd", "Cd", "Cd", "Cd", "Cd", "Cd", "Cd"], "positions_angstrom": [[-9.003, -3.462, 13.696], [-7.494, -0.88, 13.695], [-5.998, -3.464, 13.702], [-4.501, -0.866, 13.675], [-10.49, -0.865, 13.703], [-1.507, -0.868, 13.704], [-6.007, 1.719, 13.69], [-4.503, 0.859, 13.706], [-8.998, -1.735, 13.707], [-7.497, -4.33, 13.683], [-6.008, -1.733, 13.693], [-11.992, -1.723, 13.685], [-3.004, -1.731, 13.697], [-7.488, 0.863, 13.696], [-10.494, -2.594, 12.233], [-8.987, -0.006, 12.226], [-7.502, -2.602, 12.235], [-5.999, -0.009, 12.236], [-4.501, -2.591, 12.234], [-3.004, -0.003, 12.238], [-13.48, -2.595, 12.236], [-8.98, -3.461, 10.516], [-7.484, -0.866, 10.516], [-5.989, -3.46, 10.52], [-4.492, -0.867, 10.511], [-10.48, -0.868, 10.52], [-1.499, -0.866, 10.52], [-5.989, 1.726, 10.516], [-4.494, 0.86, 10.522], [-8.984, -1.732, 10.517], [-7.488, -4.324, 10.514], [-5.99, -1.73, 10.518], [-11.979, -1.733, 10.513], [-3.0, -1.73, 10.517], [-7.487, 0.862, 10.518], [-10.477, -2.592, 8.888], [-8.981, 0.0, 8.888], [-7.484, -2.592, 8.888], [-5.987, 0.0, 8.888], [-4.49, -2.592, 8.888], [-2.994, 0.0, 8.888], [0.0, 0.0, 8.888], [-8.979, -3.456, 7.261], [-7.482, -0.864, 7.261], [-5.985, -3.456, 7.261], [-4.488, -0.864, 7.261], [-10.476, -0.864, 7.261], [-1.495, -0.864, 7.261], [-5.985, 1.728, 7.261], [-4.488, 0.865, 7.26], [-8.979, -1.728, 7.26], [-7.482, -4.32, 7.26], [-5.985, -1.728, 7.26], [-11.972, -1.728, 7.26], [-2.992, -1.728, 7.26], [-7.482, 0.865, 7.26], [-10.467, -2.598, 5.5], [-8.97, -0.005, 5.5], [-7.474, -2.598, 5.5], [-5.977, -0.005, 5.5], [-4.48, -2.598, 5.5], [-2.983, -0.005, 5.5], [-7.474, 2.587, 5.5], [-20.093, -1.38, 16.192], [-15.434, -5.098, 16.033], [-17.755, -3.26, 16.213], [-18.187, -6.267, 16.193], [-20.486, -4.32, 16.171], [-14.959, -2.147, 16.216], [-23.233, -5.508, 16.159], [-13.276, -2.369, 18.964], [-16.06, -3.47, 18.97], [-18.407, -1.619, 19.015], [-18.819, -4.587, 18.993], [-21.199, -2.73, 18.951], [-21.597, -5.687, 18.967], [-16.472, -6.446, 18.956], [-20.116, -1.384, 21.732], [-15.412, -5.087, 21.732], [-17.764, -3.235, 21.732], [-18.192, -6.198, 21.732], [-20.544, -4.346, 21.732], [-14.985, -2.124, 21.732], [-23.324, -5.458, 21.732], [-13.274, -2.371, 24.517], [-16.054, -3.482, 24.517], [-18.406, -1.631, 24.517], [-18.834, -4.593, 24.517], [-21.186, -2.742, 24.517], [-21.613, -5.704, 24.517], [-16.481, -6.445, 24.517]]}, "work_of_adhesion_is_capped": "The calculated work to part is larger than the metal's own work of cohesion, so the work of adhesion is the latter. The work to part is the interface's, and a margin of under about 0.1 J/m² doesn't settle which would break first.", "run_times": ["search of a film's placings with PET-MAD (91 atoms): 43 s on 16 vCPUs (AMD EPYC).", "r²SCAN+rVV10 relaxation of a slab, 5 runs (28 to 91 atoms): 45 to 182 s each on 16 vCPUs (AMD EPYC, Intel Xeon)."]}